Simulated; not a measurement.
{"material": "amorphous SiO₂/largely crystalline HfO₂ with an oxide layer of 75% Ac and 25% Ce", "family": "dipole layers between amorphous silica and largely crystalline hafnia", "design": {"dopant": "Ac", "codopant": "Ce", "share": 25}, "added_cations_1e14_per_cm2": {"Ac": 5.44, "Ce": 1.81}, "method": "Learned potentials made this structure. NEP89 quenched the two films, and PET-MAD relaxed them, and then, with every mass set to 25 u, melted the middle of the stack at 5000 K, held it at 3200 K for 4.5 ps, cooled it to 1400 K in 9 ps and then to 100 K, and relaxed it. r²SCAN at 500 eV (PAW, Γ point, dipole correction) then relaxed it for up to 12 steps, towards 0.12 eV/Å. Atoms tagged 0 stayed where the potentials put them, and those tagged 2 moved as one body. The undoped stacks' and crystalline oxides' values were calculated beforehand in the DFT code, with the same PAW files. A threshold shift is the vacuum step of a blank, which is the same stack with a layer of HfO₂, less this stack's.", "check_against_measurements": "This method missed its check: for six elements, differences between mean shifts were 0.32 V off, where 0.25 was allowed and predicting no change gives 0.44. That supports a large change's direction, and not its size. The other quantities are unchecked. No measured shift was compared for Ac. No measured shift was compared for Ce.", "limits": "There is no silicon channel, gate metal or fixed charge, and the layer was put at the interface by hand. The potentials have no explicit long-range electrostatics. PET-MAD's energies favour large dipoles more than r²SCAN's do, so it probably exaggerates differences between layers. The slab's free faces can set its gap. The melt's height is fixed by an assumed volume for each oxide, which the added thickness mostly repeats.", "note": "This is one small glass. Its step scatters from glass to glass by 0.6 to 1.2 V, depending on the layer, so only the mean of many is a prediction. A state's shares are as the DFT code divides it among the atoms, and another division would give other shares.", "zero_of_the_shifts": "The blank only adds HfO₂ to HfO₂, which should shift nothing, yet its vacuum step lies 0.26 ± 0.05 V from that of the stack with no layer, for an unknown cause. So the zero of these shifts is unsure by about that much, and those from the blank were mostly more negative than the measured ones.", "threshold_shift_of_all_cells_V": {"mean": -0.518, "standard_error": 0.067, "cells": 126, "mean_from_the_stack_with_no_layer": -0.249}, "r2SCAN": {"vacuum_step_hafnia_less_silica_eV": -0.704, "slab_gap_eV": 0.789, "highest_filled_state_shares": {"O": 0.95, "Si": 0.0, "Hf": 0.05, "Ac": 0.0, "Ce": 0.0}, "lowest_empty_state_shares": {"O": 0.03, "Si": 0.0, "Hf": 0.0, "Ac": 0.0, "Ce": 0.97}, "threshold_shift_V": -1.202, "largest_force_left_eV_per_angstrom": 0.081, "dopants": {"Ac": {"effective_coordination_number": 5.74, "oxygen_bond_angstrom": 2.543, "share_of_its_oxygens_on_Si": 0.32, "share_of_its_oxygens_on_Hf": 0.64}, "Ce": {"effective_coordination_number": 4.32, "oxygen_bond_angstrom": 2.188, "share_of_its_oxygens_on_Si": 0.75, "share_of_its_oxygens_on_Hf": 0.0}}, "Si_O_Si_bridges": 42, "oxygens_on_one_Si": 13, "O_O_bonds": 0}, "structure_from_the_learned_potentials": {"cell_angstrom": [10.5, 10.5, 30.0], "elements": "O O O O O Si O Si O O O O Si O Si O Si O Si O O O O Si O Si Si Si O Si O O O Si O Si Si O Si Si O O Si O O Si O Si O O O O O O O Si Si O O O O Si O O O O O O Si O O Si O Hf O O O O Hf Hf O O Hf O O Hf O O Hf O Hf O O O O O Hf O Hf O O O O O O O Hf O O O Hf Hf Hf O O Hf O Hf Hf O O O Hf Hf Hf O O O O O O Hf Hf Hf O O Hf O O O O O O Hf O Ac Ce O O Ac O Ac O O O Ac O O Ac O O Ac O O Ce", "tags": "000101110101011001100000000101101110000000101101110011000101111110111101122221211211221121212222121122221221211221121212221111222112111211111212111111111111111111111", "positions_angstrom": [[1.98, 3.914, 8.014], [7.871, 2.614, 8.132], [5.545, 5.747, 6.636], [2.628, 6.81, 11.039], [4.013, 0.08, 6.056], [9.899, 1.001, 11.211], [4.83, 5.279, 10.896], [1.528, 5.695, 11.418], [9.98, 6.447, 5.254], [8.331, 5.567, 12.369], [4.756, 4.007, 8.404], [5.002, 10.018, 13.354], [0.583, 4.335, 8.744], [4.852, 7.879, 10.313], [4.215, 6.762, 11.28], [0.914, 9.46, 8.994], [7.845, 2.907, 6.517], [8.714, 2.034, 10.715], [1.896, 0.108, 9.589], [8.814, 4.104, 5.996], [8.344, 1.584, 5.682], [6.611, 7.559, 8.313], [1.002, 4.284, 5.601], [5.262, 9.753, 6.672], [1.362, 9.98, 6.48], [8.335, 0.04, 6.204], [10.143, 5.045, 6.095], [8.124, 8.775, 11.164], [5.351, 8.254, 6.049], [7.694, 6.68, 13.388], [10.224, 1.536, 12.698], [2.798, 0.661, 8.308], [0.105, 6.404, 11.731], [5.466, 0.558, 14.528], [4.362, 0.614, 15.704], [9.176, 7.733, 5.893], [5.084, 4.227, 6.834], [10.095, 8.07, 7.19], [2.203, 3.553, 6.426], [0.196, 9.522, 7.545], [6.27, 3.27, 6.266], [4.989, 9.603, 8.259], [4.958, 6.653, 14.305], [9.394, 0.018, 7.459], [6.857, 9.398, 10.282], [5.364, 3.938, 9.956], [2.123, 1.965, 6.121], [8.345, 0.107, 15.938], [5.697, 1.922, 13.587], [6.298, 5.905, 13.734], [6.756, 10.362, 6.543], [8.835, 9.25, 5.275], [4.369, 7.173, 12.857], [8.866, 9.04, 16.165], [10.26, 2.956, 8.917], [2.582, 0.539, 6.708], [6.294, 7.138, 6.766], [2.983, 10.143, 10.679], [7.734, 7.048, 6.085], [2.004, 4.855, 12.724], [9.144, 4.784, 10.028], [9.181, 6.019, 11.035], [6.955, 3.765, 10.085], [3.961, 5.536, 14.909], [0.792, 1.001, 10.396], [10.331, 5.324, 7.697], [4.674, 2.748, 10.871], [1.268, 4.829, 10.122], [8.591, 3.207, 9.507], [8.657, 7.432, 10.408], [3.7, 4.014, 6.018], [5.825, 8.6, 9.259], [2.648, 3.171, 14.975], [1.819, 7.417, 23.218], [5.317, 0.734, 24.746], [0.069, 1.048, 22.919], [5.316, 3.541, 24.683], [2.173, 4.806, 20.293], [8.82, 2.167, 23.213], [6.924, 3.41, 20.424], [5.428, 7.741, 15.451], [1.817, 0.734, 24.741], [3.706, 3.485, 20.49], [1.384, 7.194, 16.808], [5.32, 8.794, 24.692], [5.32, 7.418, 23.222], [1.515, 9.445, 15.474], [1.927, 2.308, 21.068], [3.57, 10.083, 24.317], [3.854, 10.087, 19.174], [0.071, 10.085, 24.315], [7.329, 7.939, 18.463], [3.568, 1.049, 22.925], [8.819, 5.982, 24.743], [5.314, 5.981, 24.745], [7.073, 8.826, 22.74], [1.678, 6.222, 18.847], [0.069, 6.301, 22.923], [8.178, 4.293, 16.73], [5.267, 2.418, 21.212], [1.817, 5.981, 24.739], [3.568, 6.301, 22.923], [1.815, 3.542, 24.678], [7.068, 6.302, 22.93], [3.37, 2.38, 18.813], [3.562, 3.571, 22.728], [0.066, 4.83, 24.308], [1.79, 10.07, 20.768], [0.068, 8.822, 22.737], [10.338, 5.278, 19.514], [3.415, 8.613, 20.532], [3.565, 4.831, 24.309], [5.318, 2.167, 23.216], [6.96, 3.204, 15.636], [9.342, 10.305, 20.067], [7.07, 10.084, 24.321], [7.596, 5.294, 20.35], [1.818, 2.166, 23.21], [2.078, 0.958, 19.347], [1.822, 8.792, 24.687], [8.818, 3.543, 24.682], [0.064, 3.572, 22.725], [8.687, 6.517, 19.4], [8.893, 1.512, 19.074], [0.338, 3.634, 20.58], [0.364, 2.232, 19.073], [7.067, 3.575, 22.73], [7.069, 1.052, 22.932], [8.82, 8.794, 24.695], [6.499, 5.541, 16.827], [5.208, 7.937, 21.051], [7.067, 4.832, 24.314], [0.277, 8.81, 16.959], [0.122, 8.904, 20.669], [8.426, 6.817, 14.787], [8.824, 0.735, 24.742], [7.376, 7.296, 16.546], [0.068, 7.875, 18.884], [8.891, 7.738, 21.032], [8.972, 2.709, 20.963], [1.723, 7.492, 21.024], [3.578, 8.825, 22.736], [2.359, 4.911, 17.469], [8.82, 7.42, 23.223], [5.239, 4.204, 19.385], [4.552, 3.848, 17.033], [3.841, 3.54, 13.142], [3.255, 7.479, 18.834], [1.282, 10.258, 17.915], [1.375, 1.087, 14.431], [7.05, 1.391, 19.801], [6.865, 9.533, 20.35], [9.188, 9.987, 11.322], [9.391, 0.99, 15.108], [8.125, 3.386, 18.459], [8.217, 2.778, 13.679], [6.922, 0.082, 15.137], [8.941, 6.195, 17.302], [3.623, 9.053, 16.884], [9.664, 3.965, 15.344], [7.607, 8.13, 12.596], [1.292, 5.234, 15.312], [3.057, 1.637, 12.755], [8.243, 0.627, 17.439], [4.638, 0.577, 11.556]]}, "structure_after_r2SCAN": {"cell_angstrom": [10.5, 10.5, 30.0], "elements": "O O O O O Si O Si O O O O Si O Si O Si O Si O O O O Si O Si Si Si O Si O O O Si O Si Si O Si Si O O Si O O Si O Si O O O O O O O Si Si O O O O Si O O O O O O Si O O Si O Hf O O O O Hf Hf O O Hf O O Hf O O Hf O Hf O O O O O Hf O Hf O O O O O O O Hf O O O Hf Hf Hf O O Hf O Hf Hf O O O Hf Hf Hf O O O O O O Hf Hf Hf O O Hf O O O O O O Hf O Ac Ce O O Ac O Ac O O O Ac O O Ac O O Ac O O Ce", "tags": "000101110101011001100000000101101110000000101101110011000101111110111101122221211211221121212222121122221221211221121212221111222112111211111212111111111111111111111", "positions_angstrom": [[1.98, 3.914, 8.014], [7.871, 2.614, 8.132], [5.545, 5.747, 6.636], [2.679, 6.894, 10.771], [4.013, 0.08, 6.056], [9.947, 1.108, 11.147], [4.861, 5.376, 10.846], [1.571, 5.834, 11.276], [9.98, 6.447, 5.254], [8.398, 5.74, 12.226], [4.756, 4.007, 8.404], [5.007, 10.195, 13.292], [0.583, 4.335, 8.744], [4.981, 7.996, 10.361], [4.228, 6.862, 11.2], [0.914, 9.46, 8.994], [7.845, 2.907, 6.517], [8.712, 2.112, 10.695], [1.893, 0.111, 9.575], [8.814, 4.104, 5.996], [8.344, 1.584, 5.682], [6.611, 7.559, 8.313], [1.002, 4.284, 5.601], [5.262, 9.753, 6.672], [1.362, 9.98, 6.48], [8.335, 0.04, 6.204], [10.143, 5.045, 6.095], [8.204, 8.907, 11.007], [5.351, 8.254, 6.049], [7.741, 6.865, 13.217], [10.279, 1.664, 12.612], [2.798, 0.661, 8.308], [0.161, 6.582, 11.513], [5.488, 0.799, 14.418], [4.394, 0.948, 15.58], [9.176, 7.733, 5.893], [5.084, 4.227, 6.834], [10.095, 8.07, 7.19], [2.203, 3.553, 6.426], [0.196, 9.522, 7.545], [6.27, 3.27, 6.266], [4.989, 9.603, 8.259], [5.008, 6.806, 14.161], [9.394, 0.018, 7.459], [6.96, 9.538, 10.118], [5.383, 4.028, 9.936], [2.123, 1.965, 6.121], [8.347, 0.342, 15.825], [5.69, 2.104, 13.399], [6.328, 6.112, 13.498], [6.756, 10.362, 6.543], [8.835, 9.25, 5.275], [4.264, 7.287, 12.771], [8.902, 9.287, 15.962], [10.26, 2.956, 8.917], [2.582, 0.539, 6.708], [6.294, 7.138, 6.766], [2.976, 10.133, 10.664], [7.734, 7.048, 6.085], [2.074, 5.099, 12.63], [9.168, 4.861, 9.932], [9.222, 6.154, 10.874], [6.973, 3.862, 10.05], [4.086, 5.624, 14.756], [0.838, 1.082, 10.324], [10.331, 5.324, 7.697], [4.67, 2.86, 10.84], [1.284, 4.785, 10.128], [8.596, 3.263, 9.48], [8.698, 7.558, 10.231], [3.7, 4.014, 6.018], [5.891, 8.662, 9.235], [2.719, 3.402, 14.783], [1.903, 7.812, 22.999], [5.401, 1.129, 24.526], [0.153, 1.442, 22.7], [5.4, 3.936, 24.464], [2.255, 5.147, 20.107], [8.904, 2.562, 22.994], [6.999, 3.758, 20.22], [5.464, 7.932, 15.259], [1.901, 1.129, 24.521], [3.781, 3.822, 20.275], [1.456, 7.481, 16.647], [5.404, 9.189, 24.472], [5.404, 7.813, 23.003], [1.513, 9.622, 15.233], [2.005, 2.647, 20.842], [3.654, 10.477, 24.098], [3.911, 10.399, 18.923], [0.154, 10.479, 24.096], [7.407, 8.227, 18.248], [3.652, 1.443, 22.706], [8.903, 6.376, 24.524], [5.398, 6.375, 24.526], [7.157, 9.221, 22.521], [1.765, 6.528, 18.645], [0.152, 6.695, 22.704], [8.244, 4.589, 16.496], [5.344, 2.784, 21.002], [1.901, 6.375, 24.519], [3.652, 6.696, 22.704], [1.899, 3.936, 24.459], [7.152, 6.697, 22.711], [3.463, 2.687, 18.614], [3.646, 3.965, 22.509], [0.15, 5.225, 24.088], [1.862, 10.418, 20.514], [0.152, 9.216, 22.518], [10.428, 5.62, 19.305], [3.494, 8.955, 20.307], [3.649, 5.226, 24.09], [5.401, 2.561, 22.997], [6.997, 3.45, 15.464], [9.46, 10.678, 19.87], [7.154, 10.479, 24.102], [7.691, 5.626, 20.108], [1.901, 2.561, 22.99], [2.136, 1.291, 19.098], [1.906, 9.187, 24.468], [8.901, 3.937, 24.462], [0.148, 3.967, 22.505], [8.778, 6.856, 19.182], [8.985, 1.857, 18.853], [0.424, 3.976, 20.356], [0.45, 2.591, 18.823], [7.151, 3.97, 22.511], [7.153, 1.446, 22.712], [8.904, 9.188, 24.476], [6.57, 5.802, 16.614], [5.279, 8.3, 20.848], [7.151, 5.226, 24.095], [0.314, 9.089, 16.76], [0.198, 9.248, 20.462], [8.468, 7.019, 14.609], [8.907, 1.13, 24.523], [7.424, 7.564, 16.357], [0.143, 8.221, 18.679], [8.967, 8.093, 20.813], [9.076, 3.064, 20.738], [1.802, 7.856, 20.826], [3.661, 9.219, 22.516], [2.418, 5.18, 17.297], [8.904, 7.815, 23.004], [5.314, 4.545, 19.186], [4.678, 4.051, 16.849], [3.829, 3.709, 13.058], [3.336, 7.782, 18.644], [1.335, 10.626, 17.605], [1.33, 1.324, 14.46], [7.162, 1.765, 19.622], [6.979, 9.882, 20.125], [9.275, 10.09, 11.209], [9.389, 1.259, 15.036], [8.218, 3.696, 18.219], [8.255, 2.968, 13.506], [6.939, 0.313, 14.996], [9.022, 6.484, 17.088], [3.644, 9.291, 16.693], [9.72, 4.201, 15.125], [7.646, 8.303, 12.423], [1.315, 5.526, 15.182], [3.05, 1.78, 12.645], [8.214, 0.81, 17.341], [4.559, 0.702, 11.516]]}, "run_times": ["melt and quench of 2 cells with the learned potential PET-MAD, 64 runs (165 atoms): 2,107 to 7,137 s each on 4 vCPUs (AMD EPYC, Intel Xeon).", "r²SCAN relaxation, 128 runs (165 atoms): 450 to 18,720 s each on 16 vCPUs (AMD EPYC, Intel Xeon).", "HSE06 single point, 4 runs (165 atoms): 809 to 3,202 s each on 16 vCPUs (AMD EPYC, Intel Xeon)."]}